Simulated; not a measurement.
{"step": "Al(N(CH3)2)3* + NiCl2* → Al(N(CH3)2)3Cl* + NiCl*", "face": "Ni₂Al₃(10-11)", "about": "Part of a network of reactions for the thermal atomic layer deposition of Ni2Al3 on itself. The slab was cut from the crystal at rev-vdW-DF2's lattice (a = 4.023, c = 4.895 Å), and is 8.5 Å thick, with its lowest 56% of atoms held and Al outermost. In rev-vdW-DF2 it had the lowest surface energy of 27 endings of 9 low-index faces that aren't polar, each in its smallest cell, at chemical potentials midway between those of the film's equilibria with its two neighbouring solids. In rev-vdW-DF2's tests of this slab with Cl, CO and an adatom, a finer k-mesh than the energies' moved an energy of adsorption by up to 0.01 eV (0.9%), a wider cell (where the site was the same) by 0.01 eV (0.9%), and more held layers by 0.04 eV (2.9%), where the percentages are of those energies' mean size.", "method": "Plane-wave PAW DFT in our DFT code. rev-vdW-DF2 made the structures and vibrations, from starts that learned potentials proposed, and r²SCAN+rVV10, optB88-vdW and RPBE are single points on those structures. optB88-vdW is close kin to rev-vdW-DF2, so their agreement shows little, and RPBE has no dispersion, so it binds large fragments too weakly. A star marks what is adsorbed. Each fragment is alone in its cell on a clean face, where a film that grows is crowded and rough. Energies are electronic, with no zero-point energy unless they say so. The slab is Al96Ni48, with its lowest 80 atoms held, in a cell of 1.93 nm² by 27.5 Å, with a dipole correction. Its k-mesh is 2×2 shifted for structures and 3×3 for energies, which are extrapolated from a Gaussian smearing of 0.2 eV. Each energy had a search for lower electronic states. rev-vdW-DF2's also tested for a magnet, and the other methods have spin only where it found one. Wavenumbers are with the slab held still, so by the reduced mass the stretch of a bond to one of its atoms is too low, by up to about half where that atom is much the lighter. Reactants and products are each at their lowest found, and apart, from runs that aren't among those timed here. For a metal complex that any cycle doses, a whole silane, H2, O2, O3 and N2O, that is only among the forms in which it lands from the gas. Atoms count as bonded within 1.22 times the sum of their covalent radii plus 0.1 Å, and hollows of different stacking aren't told apart.", "search": "The learned potential PET-MAD began 18 scans and 40 guesses with the bonds half made, and refined the lowest, which it also tried at 24 other places. Another learned potential climbed from 32 copies of the lowest tops. DFT tried 1 of the lowest paths, and a lower one may exist. Moves between sites and conformers are taken to be faster than the step. One calculator jumped between all these structures, which is the likely cause of any warning on its trajectory's energy.", "known_errors": ["Against 15 barriers of small molecules on Ru, Rh, Ir and NiAl, derived from measurements (three are those of functionals that match molecular beams, one of them RPBE), the mean absolute error was 0.41 eV (46% of the mean size) in rev-vdW-DF2, 0.50 (55%) in r²SCAN+rVV10, 0.35 (39%) in optB88-vdW and 0.16 (18%) in RPBE. On average rev-vdW-DF2 put the 7 from the gas 0.56 eV (77%) too low, the 5 splittings on the surface 0.29 eV (31%) too low and the 3 recombinations 0.28 eV (22%) too high. In rev-vdW-DF2, 29 differences between them of over 0.2 eV (0.87 on average) were 58% off, and 86% had the right sign. So rev-vdW-DF2 missed our pass mark (0.2 eV and 25%, with differences under 50% off and 85% right in sign). RPBE met it. Trends between faces are barely tested. No measured case had a halogen, a precursor or a large ligand, or was on Mo or a silicide.", "In all 26 whole reactions that were checked against tabulated enthalpies (of metal halides, carbonyls and RuO₄), all four methods put the way from the gaseous precursor to the film too far uphill, by a mean 1.6 to 1.9 eV a molecule (47% to 57% of the mean size). Their spread doesn't show this error, and how it's shared among the steps is unknown.", "A random 162 steps were searched again on PET-MAD alone, about three times as hard and from another seed. In rev-vdW-DF2 its top was over 0.1 eV lower (about 14% of a typical barrier) in 24, and that much higher in 11. Only 10 of the lower ones were converged saddles that lead to the products, and those were at most 0.5 eV lower.", "As a test of the program alone, VASP made r²SCAN+rVV10 single points on the same structures for 1099 steps of smaller fragments without spin. Its barriers differed from our DFT code's by a mean 0.004 eV (0.6% of their mean size), and by at most 0.03."], "outcome": "The top is a saddle that was converged on DFT's forces, with a negative curvature along its mode. DFT relaxations from its two sides gave the structures before and after it. Those could stop at 0.05 eV/Å, so either may be a shelf and no true minimum.", "top_above_the_reactants_eV": {"rev-vdW-DF2": 1.15, "r²SCAN+rVV10": 1.26, "optB88-vdW": 1.17, "RPBE": 1.43, "range": "0.28 eV, 22% of their mean size (0.11 eV without RPBE)"}, "reaction_energy_eV": {"rev-vdW-DF2": 0.11, "r²SCAN+rVV10": 0.12, "optB88-vdW": 0.12, "RPBE": 0.57, "range": "0.46 eV, 200% of their mean size (0.01 eV without RPBE)", "signs": "agree"}, "rates": {"about": "By transition-state theory, at kT/h over the highest in free energy of the top and the two sides, with no tunnelling, diffusion or count of equivalent paths. Where two fragments meet, a constant is per site, and is to be multiplied by both coverages. The adsorbate's atoms vibrate harmonically on a rigid slab, with imaginary modes and those under 50 cm⁻¹ raised to that, which understates the entropy of what is loosely bound.", "°C": [200, 300, 400], "forward": {"rev-vdW-DF2_zero_point_change_to_the_top_eV": 0.04, "rev-vdW-DF2_prefactor_over_the_top_at_300_°C_per_s": "4.3e+11", "log10_rate_constant_per_s": {"rev-vdW-DF2": [-1.0, 1.2, 2.7], "r²SCAN+rVV10": [-2.2, 0.2, 1.9], "optB88-vdW": [-1.2, 1.0, 2.6], "RPBE": [-3.9, -1.2, 0.7], "range": [2.9, 2.4, 2.0], "range_without_RPBE": [1.2, 1.0, 0.8]}}, "backward": {"rev-vdW-DF2_zero_point_change_to_the_top_eV": -0.07, "rev-vdW-DF2_prefactor_over_the_top_at_300_°C_per_s": "4.1e+13", "log10_rate_constant_per_s": {"rev-vdW-DF2": [3.2, 5.1, 6.4], "r²SCAN+rVV10": [2.1, 4.1, 5.6], "optB88-vdW": [3.1, 5.0, 6.3], "RPBE": [5.1, 6.7, 7.7], "range": [3.0, 2.6, 2.1], "range_without_RPBE": [1.1, 1.0, 0.8]}}}, "in_rev-vdW-DF2": {"apart": {"Al(N(CH3)2)3*": "Al to 3 Al; N to 1 Al (×2)", "NiCl2*": "Ni to 4 Al; Cl to 1 Al (×2)", "Al(N(CH3)2)3Cl*": "Al to 1 Al; N to 1 Al (×3)", "NiCl*": "Ni to 4 Al; Cl to 1 Al"}, "along_the_path": {"before": {"eV_against_the_top_on_the_structures_mesh": -0.54, "parting_Ni29–Cl30_Å": 2.29, "forming_Al1–Cl30_Å": 4.54, "bonded": "Al to 2 Al; N to 1 Al (×2); Ni to 4 Al; Cl to 1 Al (×2)"}, "top": {"eV_against_the_top_on_the_structures_mesh": 0.0, "parting_Ni29–Cl30_Å": 4.12, "forming_Al1–Cl30_Å": 2.68, "bonded": "Al to 2 Al; N to 1 Al (×2); Ni to 4 Al; Cl to 1 Al (×2)"}, "after": {"eV_against_the_top_on_the_structures_mesh": -0.67, "parting_Ni29–Cl30_Å": 5.81, "forming_Al1–Cl30_Å": 2.2, "bonded": "N to 1 Al (×2); Ni to 4 Al; Cl to 1 Al (×2)"}}, "at_the_top": {"bonds_to_the_slab_Å": {"Al1–Al(s)": [3.05, 3.14], "N15–Al(s)": [2.02], "N24–Al(s)": [2.06], "Ni29–Al(s)": [2.35, 2.38, 2.39, 2.4], "Cl30–Al(s)": [2.28], "Cl31–Al(s)": [2.35]}, "own_bonds_Å": {"Al1–N6": 1.83, "C2–N6": 1.46, "N6–C7": 1.45, "Al1–N15": 2.01, "C11–N15": 1.49, "N15–C16": 1.48, "Al1–N24": 1.98, "C20–N24": 1.49, "N24–C25": 1.49, "Al1–Cl30": 2.68, "Ni29–Cl31": 2.28}, "bader_charge_e": -3.6, "bader_charges_e": {"Al1": 2.14, "C2": 0.34, "N6": -1.37, "C7": 0.36, "C11": 0.27, "N15": -1.49, "C16": 0.29, "C20": 0.27, "N24": -1.49, "C25": 0.27, "Ni29": -1.5, "Cl30": -0.87, "Cl31": -0.74}, "work_function_eV": {"clean": 3.88, "with_it": 3.73}, "largest_move_of_a_slab_atom_Å": 0.35, "wavenumbers_cm-1": "42i 56 60 64 74 79 92 113 119 134 149 156 162 168 173 189 191 197 219 226 230 238 242 249 260 264 278 297 305 333 345 363 395 396 457 487 523 552 615 867 874 960 986 992 1053 1056 1065 1072 1077 1082 1121 1125 1131 1141 1178 1185 1243 1364 1378 1392 1394 1407 1408 1413 1417 1421 1423 1428 1433 1436 1440 1449 1451 1466 1468 2818 2844 2871 2877 2885 2892 2898 2914 2952 2961 2965 2970 2974 2975 2991 3001 3071 3077", "structure_Å": "Al1 0.00 0.00 2.61; C2 -1.96 0.56 4.58; H3 -2.38 1.11 3.73; H4 -2.62 -0.32 4.76; H5 -2.03 1.21 5.48; N6 -0.58 0.17 4.34; C7 -0.08 -0.62 5.44; H8 -0.19 -0.07 6.40; H9 -0.62 -1.58 5.57; H10 0.99 -0.85 5.33; C11 -0.14 2.76 2.84; H12 0.11 3.79 2.53; H13 -1.17 2.55 2.52; H14 -0.08 2.68 3.93; N15 0.81 1.79 2.21; C16 2.13 2.19 2.77; H17 2.26 3.29 2.67; H18 2.20 1.94 3.84; H19 2.96 1.72 2.24; C20 2.73 -0.92 2.92; H21 3.17 -0.06 2.41; H22 3.45 -1.75 2.82; H23 2.62 -0.69 3.99; N24 1.43 -1.32 2.30; C25 1.17 -2.68 2.86; H26 2.04 -3.33 2.65; H27 0.28 -3.13 2.42; H28 1.03 -2.63 3.96; Ni29 -5.27 -4.03 1.44; Cl30 -1.84 -1.92 2.30; Cl31 -6.93 -2.89 2.51; Al(s) 1.55 -1.36 0.24; Al(s) 0.74 1.71 0.19; Al(s) -4.25 -2.51 -0.11; Al(s) -6.29 -5.62 -0.02; Al(s) -6.94 -2.89 0.16; Al(s) -3.65 -5.09 0.12; Al(s) -1.60 -1.74 0.04"}}, "notes": ["Whatever has over nine atoms other than H is in a wider cell than the rest. Each energy is taken against its own cell's clean slab."], "run_times": ["a search for a fragment's poses with the learned potential PET-MAD (172 atoms): 3,149 s on 16 vCPUs (AMD EPYC).", "a search for a step's saddles with the learned potential PET-MAD (175 atoms): 4,632 s on 16 vCPUs (AMD EPYC).", "rev-vdW-DF2 search for a saddle and its ends in our DFT code, with the learned potential PET-MAD choosing the steps (175 atoms): 4,920 s on 16 vCPUs (Intel Xeon).", "rev-vdW-DF2 relaxation of a slab in our DFT code (144 atoms): 128 s on 16 vCPUs (Intel Xeon).", "rev-vdW-DF2 single point on a slab in our DFT code, with a search for lower electronic states, 2 runs (144 atoms): 99 to 707 s each on 16 vCPUs (AMD EPYC, Intel Xeon).", "r²SCAN+rVV10 single point on a slab in our DFT code, with a search for lower electronic states, 2 runs (144 to 175 atoms): 380 to 466 s each on 16 vCPUs (AMD EPYC, Intel Xeon).", "optB88-vdW single point on a slab in our DFT code, with a search for lower electronic states, 2 runs (144 to 175 atoms): 100 to 102 s each on 16 vCPUs (AMD EPYC).", "RPBE single point on a slab in our DFT code, with a search for lower electronic states, 2 runs (144 to 175 atoms): 74 to 76 s each on 16 vCPUs (AMD EPYC).", "searches for saddles and their ends with a learned potential, and not DFT (175 atoms): 14 s on one shared H100.", "a run of our DFT code that needed more memory (175 atoms): 275 s on 16 vCPUs (AMD EPYC).", "rev-vdW-DF2 single point on a slab in our DFT code, with a search for lower electronic states (175 atoms): 360 s on 32 vCPUs (AMD EPYC).", "rev-vdW-DF2 force constants of an adsorbate by finite differences in our DFT code, 6 runs (175 atoms): 1,004 to 3,577 s each on 16 vCPUs (AMD EPYC, Intel Xeon)."]}